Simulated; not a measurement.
{"formula": "Ba6Al4(B6O13)(B6O14)(BO3)2", "space_group": "P-1", "property": "relaxed structure and ground state", "method": {"name": "vdW-DF3-opt2", "program": "VASP 6.6.1", "in_general": "The crystal is relaxed with density functional theory in VASP, a plane-wave PAW code, using vdW-DF3-opt2, a nonlocal van der Waals functional, with spin. DFT starts from a learned potential's guess (PET-MAD or PET-OMat) where that lies near the starting structure, and from the starting structure too where the guess goes far. A few collinear magnetic orders are tried wherever a moment survives, and the relaxation keeps the starting symmetry unless such an order lowers it. All this is at 0 K, for perfectly ordered crystals, without zero-point energy, spin–orbit coupling or a Hubbard U. VASP gives the energies, forces and stresses, and our own optimiser moves the atoms and the cell, with the stress corrected for the finite cutoff."}, "structure": {"cell": {"a": 7.028, "b": 13.864, "c": 14.732, "alpha": 86.31, "beta": 89.1, "gamma": 83.31}, "sites": [["Ba", "2i", 0.0446, 0.1472, 0.2424], ["Ba", "2i", 0.0505, 0.6411, 0.2418], ["Ba", "2i", 0.2091, 0.9061, 0.4533], ["Ba", "2i", 0.217, 0.4092, 0.4529], ["Ba", "2i", 0.4243, 0.8885, 0.175], ["Ba", "2i", 0.4359, 0.3924, 0.171], ["Al", "2i", 0.05, 0.5935, 0.9659], ["Al", "2i", 0.0625, 0.176, 0.9571], ["Al", "2i", 0.2812, 0.642, 0.6271], ["Al", "2i", 0.289, 0.1409, 0.6275], ["B", "2i", -0.0018, 0.6093, 0.7705], ["B", "2i", 0.0105, 0.1134, 0.7728], ["B", "2i", 0.1526, 0.6731, 0.445], ["B", "2i", 0.1578, 0.1719, 0.4462], ["B", "2i", 0.2315, 0.3653, 0.9328], ["B", "2i", 0.2508, 0.8647, 0.9236], ["B", "2i", 0.417, 0.445, 0.647], ["B", "2i", 0.4213, 0.1167, 0.0343], ["B", "2i", 0.4236, 0.6285, 0.0338], ["B", "2i", 0.4291, 0.944, 0.6462], ["B", "2i", 0.424, 0.7259, 0.3388], ["B", "2i", 0.4267, 0.2289, 0.3383], ["B", "2i", 0.4779, 0.3723, 0.8033], ["B", "2i", 0.4974, 0.126, 0.1999], ["O", "2i", 0.052, 0.3639, 0.1412], ["O", "2i", 0.0502, 0.8478, 0.1433], ["O", "2i", 0.0653, 0.86, 0.9454], ["O", "2i", 0.0673, 0.5948, 0.4252], ["O", "2i", 0.0761, 0.0935, 0.4232], ["O", "2i", 0.0781, 0.302, 0.9626], ["O", "2i", 0.0914, 0.9506, 0.2643], ["O", "2i", 0.1057, 0.451, 0.2714], ["O", "2i", 0.1197, 0.4606, 0.9508], ["O", "2i", 0.1467, 0.6553, 0.7285], ["O", "2i", 0.1673, 0.1522, 0.7323], ["O", "2i", 0.1663, 0.2001, 0.5346], ["O", "2i", 0.1715, 0.704, 0.5317], ["O", "2i", 0.2208, 0.7318, 0.3723], ["O", "2i", 0.2286, 0.2334, 0.3769], ["O", "2i", 0.2873, 0.6283, 0.9697], ["O", "2i", 0.2983, 0.1147, 0.9645], ["O", "2i", 0.2931, 0.3503, 0.8401], ["O", "2i", 0.307, 0.8624, 0.8342], ["O", "2i", 0.342, 0.5218, 0.591], ["O", "2i", 0.3496, 0.0205, 0.5917], ["O", "2i", 0.3726, 0.1024, 0.1244], ["O", "2i", 0.3925, 0.5997, 0.1243], ["O", "2i", 0.3881, 0.8725, 0.99], ["O", "2i", 0.3992, 0.3462, 0.9946], ["O", "2i", 0.4076, 0.2118, 0.2398], ["O", "2i", 0.4157, 0.7087, 0.2407], ["O", "2i", 0.4466, 0.8523, 0.6146], ["O", "2i", 0.4556, 0.3553, 0.6113], ["O", "2i", 0.4518, 0.4588, 0.7369], ["O", "2i", 0.4907, 0.9587, 0.733], ["O", "2i", 0.4904, 0.819, 0.3518], ["O", "2i", 0.5032, 0.6788, 0.6522]], "relaxed_in": "vdW-DF3-opt2", "starting_structure": "a measured one from the Crystallography Open Database", "before_relaxation": {"space_group": "P-1", "cell": {"a": 7.007, "b": 13.88, "c": 14.702, "alpha": 86.48, "beta": 88.99, "gamma": 83.46}, "sites": [["Ba", "2i", 0.0414, 0.1458, 0.2423], ["Ba", "2i", 0.0496, 0.6409, 0.242], ["Ba", "2i", 0.2122, 0.9055, 0.4539], ["Ba", "2i", 0.2159, 0.408, 0.4531], ["Ba", "2i", 0.428, 0.8879, 0.175], ["Ba", "2i", 0.4365, 0.3904, 0.172], ["Al", "2i", 0.0504, 0.5927, 0.965], ["Al", "2i", 0.0606, 0.1786, 0.9574], ["Al", "2i", 0.2824, 0.6418, 0.6267], ["Al", "2i", 0.2862, 0.1408, 0.6279], ["B", "2i", 0.0008, 0.6096, 0.7693], ["B", "2i", 0.009, 0.1146, 0.7731], ["B", "2i", 0.1579, 0.671, 0.4459], ["B", "2i", 0.1603, 0.1692, 0.4467], ["B", "2i", 0.2328, 0.3674, 0.932], ["B", "2i", 0.2532, 0.8631, 0.9257], ["B", "2i", 0.4165, 0.4451, 0.6478], ["B", "2i", 0.4184, 0.1189, 0.0344], ["B", "2i", 0.4239, 0.6253, 0.0346], ["B", "2i", 0.4251, 0.9444, 0.6487], ["B", "2i", 0.4297, 0.7249, 0.3384], ["B", "2i", 0.431, 0.2268, 0.3397], ["B", "2i", 0.4791, 0.3731, 0.8033], ["B", "2i", 0.4978, 0.1275, 0.1992], ["O", "2i", 0.0455, 0.3628, 0.1416], ["O", "2i", 0.0495, 0.8474, 0.1429], ["O", "2i", 0.0704, 0.8541, 0.9475], ["O", "2i", 0.0718, 0.5944, 0.4251], ["O", "2i", 0.0781, 0.0927, 0.4229], ["O", "2i", 0.0804, 0.3062, 0.963], ["O", "2i", 0.0959, 0.9496, 0.2626], ["O", "2i", 0.1057, 0.45, 0.2699], ["O", "2i", 0.1167, 0.4602, 0.9514], ["O", "2i", 0.1481, 0.6542, 0.7271], ["O", "2i", 0.1618, 0.1524, 0.731], ["O", "2i", 0.1637, 0.197, 0.5353], ["O", "2i", 0.1713, 0.7014, 0.5326], ["O", "2i", 0.2299, 0.7291, 0.3744], ["O", "2i", 0.2335, 0.2306, 0.3796], ["O", "2i", 0.2888, 0.6241, 0.9712], ["O", "2i", 0.2939, 0.117, 0.9666], ["O", "2i", 0.2939, 0.3541, 0.84], ["O", "2i", 0.3095, 0.8564, 0.8363], ["O", "2i", 0.3438, 0.5227, 0.5926], ["O", "2i", 0.3489, 0.0215, 0.5949], ["O", "2i", 0.373, 0.1035, 0.1245], ["O", "2i", 0.3898, 0.5997, 0.1251], ["O", "2i", 0.3916, 0.869, 0.9908], ["O", "2i", 0.3989, 0.3515, 0.9935], ["O", "2i", 0.407, 0.2103, 0.2415], ["O", "2i", 0.4196, 0.7079, 0.2417], ["O", "2i", 0.4431, 0.8547, 0.616], ["O", "2i", 0.448, 0.356, 0.6131], ["O", "2i", 0.4587, 0.4586, 0.7366], ["O", "2i", 0.4843, 0.9577, 0.7363], ["O", "2i", 0.4966, 0.8169, 0.3523], ["O", "2i", 0.4998, 0.6813, 0.6508]]}}, "values": {"volume_Å3_per_atom": 12.48, "density_g_per_cm3": 3.76, "formation_energy_eV_per_atom": -2.913, "band_gap_eV": 4.48, "least_direct_gap_eV": 4.48, "magnetic_order": "none"}, "measured": ["The calculation began from the structure of COD 1560698 (Chen et al., Journal of Solid State Chemistry, 2016, doi:10.1016/j.jssc.2016.10.014)."], "notes_on_the_results": {"notes": ["Relaxed Ba₆Al₄(B₆O₁₃)(B₆O₁₄)(BO₃)₂: space group P-1, 114 atoms in the primitive cell, 12.48 Å³ per atom, 3.76 g/cm³", "Neighbours: Ba1 has 9 O at 2.71 to 3.27 Å [1 more O at 3.44 Å]. Ba2 has 9 O at 2.63 to 3.18 Å [2 more O at 3.53 to 3.62 Å]. Ba3 and Ba4 have 10 O at 2.67 to 3.42 Å [more O from 3.94 Å]. Ba5 has 9 O at 2.62 to 3.17 Å [1 more O at 3.67 Å]. Ba6 has 9 O (8 at 2.67 to 2.89 and 1 at 3.29 Å) [1 more O at 3.78 Å]. Al1 has 5 O at 1.78 to 1.97 Å. Al2, Al3 and Al4 have 4 O at 1.74 to 1.79 Å [AlO₄ tetrahedron, angles 103 to 118°]. B1, B2, B3, B4, B6, B7, B8, B9 and B10 have 3 O at 1.35 to 1.42 Å. B5, B11, B12, B13 and B14 have 4 O at 1.44 to 1.51 Å. O1, O20 and O21 have 1 B at 1.36 to 1.40 Å, 1 Al at 1.78 to 1.79 Å (B–O–Al 124 to 131°) and 2 Ba (1 at 2.82 to 2.91 and 1 at 3.27 to 3.42 Å). O2, O10, O11 and O12 have 1 B at 1.39 to 1.42 Å, 1 Al at 1.74 to 1.76 Å (B–O–Al 129 to 136°) and 2 Ba at 2.80 to 3.29 Å. O3, O13, O16 and O17 have 1 B at 1.35 to 1.39 Å, 1 Al at 1.74 to 1.79 Å (B–O–Al 126 to 136°) and 1 Ba at 2.81 to 3.00 Å. O4, O5, O7 and O8 have 1 B at 1.35 to 1.36 Å and 3 Ba at 2.63 to 2.92 Å. O6 has 1 B at 1.51 Å, 2 Al at 1.77 and 1.97 Å and 1 Ba at 3.18 Å. O9 has 1 B at 1.49 Å and 2 Al at 1.88 Å. O14, O15, O22, O23, O26 and O27 have 2 B at 1.37 to 1.51 Å (120 to 128° apart) and 2 Ba at 2.62 to 2.99 Å. O18, O19, O24, O25, O28, O29, O30 and O31 have 2 B at 1.37 to 1.49 Å (117 to 125° apart) and 1 Ba at 2.70 to 2.93 Å. O32 and O33 have 1 B at 1.44 to 1.45 Å, 1 Al at 1.74 to 1.75 Å (B–O–Al 135 to 136°) and 2 Ba at 2.68 to 2.75 Å. The shortest Al–Al distance is 2.88 Å, Ba–B 3.14 Å, Ba–Al 3.54 Å and Ba–Ba 3.98 Å.", "Formation energy: −2.913 eV per atom, from bcc Ba (space group Im-3m), fcc Al (space group Fm-3m), α-rhombohedral B (space group R-3m) and O₂ molecules.", "Magnetism: no moments survive from a start with parallel spins.", "Band gap (vdW-DF3-opt2): 4.48 eV, direct, at Γ."]}, "run_times": {"this_calculation": ["The learned potential PET-MAD, first guess at the structure, which DFT may not use (114 atoms): 1.8 min on 4 vCPUs (AMD EPYC).", "VASP, vdW-DF3-opt2 single point, 2 runs (114 atoms): 23 min (4 k-points, spin-polarised, light settings) and 53 min (16 k-points) on 32 vCPUs (AMD EPYC).", "The learned potential PET-OMat, finite-difference Hessian to precondition DFT's relaxation (114 atoms): 88 s on 4 vCPUs (AMD EPYC).", "VASP, vdW-DF3-opt2 relaxation (114 atoms, 4 k-points, 4 steps): 64 min on 32 vCPUs (AMD EPYC).", "VASP, vdW-DF3-opt2 single point with band energies (114 atoms, 8 k-points, bands at 49 k-points): 2.0 h on 32 vCPUs (AMD EPYC).", "Together these used 138 vCPU-hours."]}}